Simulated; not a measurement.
{"formula": "CaAu8Sn2", "space_group": "Immm", "property": "Mössbauer parameters", "of": {"nucleus": "197Au"}, "method": {"name": "r²SCAN", "program": "dft", "known_error": "Those of linear gold(I) were 11 to 38% too small, and those of square-planar gold(III) up to 1.9 mm/s off, most of all where the measured one is near zero."}, "notes": ["Spin–orbit coupling is left out, which can move the gradients at and beside Au and Sn. In our tests it moved some heavy elements' by next to nothing, and Bi's in Bi₂Se₃ by over half.", "The line was fitted to shifts from −1.47 to +2.45 mm/s, so one outside that range may be further off."], "structure": {"cell": {"a": 4.525, "b": 5.605, "c": 18.184}, "sites": [["Ca", "2a", 0, 0, 0], ["Au", "4i", 0, 0, 0.1782], ["Au", "4j", 0.5, 0, 0.4235], ["Au", "8l", 0, 0.2593, 0.4004], ["Sn", "4j", 0.5, 0, 0.2687]], "relaxed_in": "r²SCAN", "starting_structure": "a calculated one from the Alexandria database"}, "values": {"sites": {"Au1": {"isomer_shift_mm_per_s": null, "quadrupole_splitting_mm_per_s": -0.58, "Vzz_1e21_V_per_m2": -5.05, "asymmetry": 0.69, "Vzz_axis": "along a"}, "Au2": {"isomer_shift_mm_per_s": null, "quadrupole_splitting_mm_per_s": -1.79, "Vzz_1e21_V_per_m2": -16.9, "asymmetry": 0.02, "Vzz_axis": "along a"}, "Au3": {"isomer_shift_mm_per_s": null, "quadrupole_splitting_mm_per_s": 2.94, "Vzz_1e21_V_per_m2": 26.5, "asymmetry": 0.52, "Vzz_axis": "at 81° to its shortest bond (to Au)"}}}, "ground_state": {"method": "r²SCAN", "program": "dft", "energy_above_hull_meV_per_atom": 59, "magnetic_order": "none"}, "notes_on_the_results": {"notes": ["The parameters are for atoms at rest. Velocities are for the γ ray of 77.3 keV. The splitting has the sign of eQVzz, for the ground level's tabulated quadrupole moment Q of +547 mb (Stone, IAEA, INDC(NDS)-0833, 2021). A site's number counts its element's sites in the structure's order.", "At Au1 the isomer shift comes out as +2.40 mm/s.", "At Au2 the isomer shift comes out as +2.71 mm/s.", "At Au3 the isomer shift comes out as +2.18 mm/s.", "By Löwdin's projections in the DFT code, Au1's d orbitals hold 9.66 electrons, and dxy + dx²−y² − (dxz + dyz)/2 − dz² is +0.02, with z along the axis of Vzz; Au2's d orbitals hold 9.69 electrons, and dxy + dx²−y² − (dxz + dyz)/2 − dz² is 0.00, with z along the axis of Vzz; Au3's d orbitals hold 9.74 electrons, and dxy + dx²−y² − (dxz + dyz)/2 − dz² is −0.05, with z along the axis of Vzz. These counts move charge from anions to cations, so they compare only between sites with like neighbours, and to about 0.03 electron. A positive imbalance makes Vzz more positive, but uneven p orbitals, which aren't counted, often outweigh it.", "The isomer shift is against a source in Pt, from the density at the nucleus by a straight line that is fitted to the measured shifts of 12 sites. It misses those by nearly a fifth of their range, so the shift isn't given as a value.", "The remaining notes are on the crystal's structure and ground state.", "The crystal's relaxation began in space group C2/m with 11 atoms in the primitive cell, and ended within 0.03 Å of the higher symmetry of space group Immm."]}, "run_times": {"this_property": ["r²SCAN single point with electric field gradients (11 atoms, 784 k-points): 98 s on 16 vCPUs (Intel Xeon).", "r²SCAN single point with electric field gradients on a coarser k-mesh as a check (11 atoms, 405 k-points): 55 s on 4 vCPUs (Intel Xeon).", "r²SCAN single point (11 atoms, 405 k-points): 35 s on 16 vCPUs (Intel Xeon).", "Together these used 39 vCPU-minutes."]}}